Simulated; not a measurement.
{"formula": "Cs4Au2BiAs", "space_group": "Amm2", "property": "spin–orbit splittings at the band edges", "method": {"name": "r²SCAN with spin–orbit coupling", "program": "dft", "known_error": "In our tests on 11 semiconductors with no atom heavier than tellurium, r²SCAN's split-off energies were typically 5% under the measured ones (in Carrier and Wei, arXiv:cond-mat/0403409), while its gaps are usually too narrow, and its spin splittings have had only one test against measurement (Sakano et al., arXiv:1205.3005)."}, "notes": ["The bands, and so the gap, were made self-consistent with spin–orbit coupling, with no atom moved.", "Coordinates of k are in the reciprocal axes of the conventional cell.", "The remaining notes are on the crystal's structure and ground state.", "With spin–orbit coupling a gap in r²SCAN+rVV10 is usually too narrow, so it needn't be nearer the real one than the gap without."], "caution": "The crystal's structure or ground state is in some doubt; see the notes after the results.", "structure": {"cell": {"a": 6.951, "b": 11.383, "c": 7.865}, "sites": [["Cs", "4d", 0, 0.1635, 0], ["Cs", "4e", 0.5, 0.1736, 0.3402], ["Au", "4c", 0.2765, 0, 0.6923], ["Bi", "2a", 0, 0, 0.4429], ["As", "2b", 0.5, 0, 0.9397]], "relaxed_in": "r²SCAN+rVV10", "starting_structure": "a calculated one from the Open Quantum Materials Database"}, "values": {"r²SCAN_gap_without_the_coupling_eV": 1.19, "r²SCAN_gap_with_the_coupling_eV": 1.08, "valence_top_at": "near k = (0, 0.04, 0)", "conduction_bottom_at": "near k = (0.02, 0.5, 0.5)", "valence_spin_splitting_meV": 8, "valence_spin_splitting_coefficient_α_eV_Å": 0.18, "conduction_spin_splitting_meV": 7, "conduction_spin_splitting_coefficient_α_eV_Å": 0.2}, "ground_state": {"method": "r²SCAN+rVV10", "program": "dft", "energy_above_hull_meV_per_atom": 3, "magnetic_order": "none"}, "notes_on_the_results": {"notes": ["Without the coupling, neither edge is a threefold level that lies clear of the other bands, so no split-off energy is given.", "Spins at the valence edge: the band's two branches lie 8.3 meV apart. The edge lies 0.023 Å⁻¹ from Γ, where time reversal makes them meet, and under 1 meV higher than the band there. Near Γ they part by 2αk, with a linear coefficient α of 0.18 eV Å along [0 1 0], 0.08 along [1 0 0], and next to nothing at right angles to both. The spins circle round the point at right angles to k, in Rashba's pattern. Their component along any one axis makes up at most 85% of their squared length, with each direction of k weighted by its splitting squared. Rashba's pattern makes up 86% of the spins' squared length, with the same weights.", "Spins at the conduction edge: the band's two branches lie 7.5 meV apart. The edge lies 0.019 Å⁻¹ from the zone-boundary point k = (0, 0.5, 0.5), where time reversal makes them meet, and 1.0 meV lower than the band there. Near that point they part by 2αk, with a linear coefficient α of 0.20 eV Å along [1 0 0], 0.08 roughly along [0 2 −3], and next to nothing at right angles to both. The spins circle round the point at right angles to k, in Rashba's pattern. Their component along any one axis makes up at most 85% of their squared length, with each direction of k weighted by its splitting squared. The points that are equivalent to it, or nearly, have other axes, and over them all the share is 45%. Rashba's pattern makes up 85% of the spins' squared length, with the same weights.", "The remaining notes are on the crystal's structure and ground state.", "Spin–orbit coupling narrows the gap in r²SCAN+rVV10 little, if at all. In our tests on such compounds of Pb, Bi or Po, that gap was typically 20 to 30% narrower than HSE06's, which may itself be too wide."]}, "run_times": {"this_property": ["r²SCAN single point, 2 runs (8 atoms): 13 s (36 k-points) and 19 s (144 k-points) on 4 vCPUs (Intel Xeon).", "r²SCAN single point with band energies, 2 runs (8 atoms, 36 k-points): 31 s (bands at 20 k-points) and 34 s (bands at 56 k-points) on 4 vCPUs (Intel Xeon).", "r²SCAN+SOC single point with band energies (8 atoms, 36 k-points, with a search for the band edges over many further k-points): 85 s on 16 vCPUs (Intel Xeon).", "Together these used 29 vCPU-minutes."]}}